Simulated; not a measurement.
{"formula": "PdGaTeO6", "space_group": "C2/c", "property": "refractive index and optical absorption", "method": {"name": "r²SCAN by independent particles, moved to HSE06's gap, without excitons, local fields, phonons or spin–orbit coupling", "program": "dft", "known_error": "We have no test on magnets, and in our tests on 54 other crystals with direct gaps over 1.2 eV, it missed the refractive index measured below the gap by 3% on average."}, "notes": ["Spin–orbit coupling, which is left out, may change the gap and this spectrum.", "The onsets share the error of HSE06's gap. In our one test on a magnet of a 4d or 5d metal HSE06's gap was about 2 eV wider than the measured one, and in 44 magnetic insulators of 3d metals it missed by 0.7 eV on average.", "Coordinates of k are in the reciprocal axes of the conventional cell.", "The remaining notes are on the crystal's structure and ground state.", "r²SCAN can choose the wrong magnetic order, or give one to a crystal that really has none."], "caution": "Some of these results are doubtful; see the notes after them.", "structure": {"cell": {"a": 5.066, "b": 8.827, "c": 8.839, "beta": 91.9}, "sites": [["Pd", "4a", 0, 0, 0], ["Ga", "4e", 0, 0.3452, 0.25], ["Te", "4e", 0, 0.6792, 0.25], ["O", "8f", 0.1503, 0.4872, 0.8695], ["O", "8f", 0.1743, 0.1639, 0.8715], ["O", "8f", 0.189, 0.1888, 0.3639]], "relaxed_in": "r²SCAN", "starting_structure": "a calculated one from the Alexandria database"}, "values": {"refractive_index_at_long_wavelengths": 2.61, "electronic_permittivity": 6.81, "refractive_index_at_589_nm": 3.73, "refractive_index_at_589_nm_by_polarisation": {"at 23° from a": 3.27, "along b": 3.66, "at 21° from c": 4.22}, "birefringence_at_long_wavelengths": 0.179, "birefringence_at_589_nm": 0.949, "abbe_number": null, "onset_of_direct_absorption_at_1_per_μm_eV": 1.65, "onset_above_band_gap_eV": 0.03, "onset_of_direct_absorption_at_10_per_μm_eV": 2.1, "direct_absorption_at_589_nm_per_μm": 11, "efficiency_of_an_ideal_solar_cell_0.5_μm_thick_by_direct_absorption_percent": 29.1}, "ground_state": {"method": "r²SCAN", "program": "dft", "energy_above_hull_meV_per_atom": 85, "magnetic_order": "ferromagnetic", "kind_of_order_is_decided_in_this_method": false}, "notes_on_the_results": {"notes": ["Every transition is moved up by 1.23 eV, which makes the least direct gap 1.64 eV, as in HSE06. That is also its band gap, to within 0.02 eV.", "The transition across r²SCAN's least direct gap, at a point near k = (0.39, 0, 0.27), is weak: its Kane energy 2|p|²/m is 0.04 eV, as a mean over polarisations. The first transition at that point whose mean Kane energy is 1 eV or more lies 2.66 eV higher.", "Some polarisation reaches 1 per μm at 1.64 eV, and at 2.01 eV all of them do, a spread of 0.38 eV. The first polarisation lies along b and the last at 31° from a, 90° apart.", "Up to 9 eV, the mean ε₂, smoothed by 0.1 eV, has peaks of 8.2 at 2.3 eV and 5.8 at 4.7 eV.", "Light of 589 nm lies above the direct gap, so the index there is the real part of a complex one, which we haven't tested and which can change fast with the wavelength. The mean index doesn't rise from 656 nm to 486, where it is 3.13 and 2.15, so it has no Abbe number.", "Sunlight (AM1.5G) offers 24.8 mA/cm² above the band gap of 1.62 eV, of which a film 500 nm thick on a mirror, with no reflection at its front, absorbs 23.9. With only the radiative loss of a perfect absorber with that gap, a film's efficiency would be 29.1%. That is as uncertain as the absorption near the edge.", "The shift exceeds the gap that it corrects, so the strength of the absorption near the edge is uncertain. Where that absorption is strong, the index is uncertain too, even at long wavelengths. In a magnet one shift for all transitions is crude, and those within an ion's own shell, which colour many such crystals, are missing. If p, d or f levels of Te form a band edge, spin–orbit coupling mixes them, which can brighten a weak or forbidden transition, though not one that parity forbids, and can shrink the spread between polarisations.", "HSE06 can hold up moments and open a false gap in a compound of a 4d or 5d metal that is really a metal, as many ruthenates and molybdates are.", "The remaining notes are on the crystal's structure and ground state.", "The crystal's relaxation began in space group P-31c with 18 atoms in the primitive cell, and didn't keep that symmetry.", "The magnetic order is undecided, since the lowest states are too close to rank with confidence.", "The gap depends on the order: in r²SCAN and on the same k-points, another state, with opposed spins and no net moment, has a gap that is 0.27 eV wider.", "Without a U, the gap in r²SCAN of a compound with moments on an open d shell can be several times too narrow."]}, "run_times": {"this_property": ["HSE06 single point with band energies (18 atoms, 32 k-points, bands at 5 k-points, spin-polarised): 51 s on 16 vCPUs (AMD EPYC).", "r²SCAN single point with independent-particle optics (18 atoms, 180 k-points, 90-point k-mesh for the optics, 141 bands, k·p interpolation between the k-points, spin-polarised): 44 s on 16 vCPUs (AMD EPYC).", "r²SCAN single point with independent-particle optics (18 atoms, 180 k-points, 1 k-point for the optics, 31 empty bands, spin-polarised): 58 s on 16 vCPUs (AMD EPYC).", "Together these used 41 vCPU-minutes."]}}